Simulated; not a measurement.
{"formula": "ZrNbO4", "space_group": "C2/m", "property": "surface energy and band edges", "of": {"face": "(1 0 0)", "termination": "O, with Nb at 0.46 Å, O at 0.89 Å and O at 1.08 Å beneath it as cut"}, "method": {"name": "r²SCAN on a slab, with HSE06 for the band edges that are marked so", "program": "dft", "known_error": "In our tests on ten faces, ionisation energies were on average 0.4 eV off in HSE06 and 0.8 in r²SCAN, and up to 1.1 and 1.7 too low (MgO), and seven faces' affinities 0.3 and 0.4 eV off on average, and up to 0.9 and 1.2; the surface energy is untested."}, "notes": ["The band edges given are the crystal's own.", "The surface stress is rough: in our test on one face of a metal, it went from 0.8 to 1.9 N/m with the mesh and the thickness.", "The cut breaks 7.5 Nb–O (2.00 Å) and 3.7 Nb–Nb (2.71 Å) bonds per nm², for the two new faces together.", "The slab is bare and stoichiometric. A learned potential (PET-OMat) chose its cut and starting positions, from which r²SCAN relaxed it, with its middle held. A reconstruction may have been missed."], "caution": "Some of these results are doubtful; see the notes after them.", "values": {"surface_energy_J_per_m2": 1.11, "ionisation_energy_eV": 4.21, "electron_affinity_eV": 3.91, "ionisation_energy_hse06_eV": 4.94, "electron_affinity_hse06_eV": 3.83, "work_function_eV": 3.77, "gap_at_face_eV": 0.0, "tensile_surface_stress_averaged_over_directions_N_per_m": -2.9, "outer_atoms_move_out_from_slab_middle_A": {"O": -0.17}}, "structure": {"cell": {"a": 13.451, "b": 3.884, "c": 6.87, "beta": 110.43}, "sites": [["Zr", "4i", 0.1924, 0, 0.2674], ["Nb", "4i", 0.0924, 0, 0.6643], ["O", "4i", 0.0561, 0, 0.334], ["O", "4i", 0.1416, 0, 0.9729], ["O", "4i", 0.2578, 0, 0.6501], ["O", "4i", 0.3732, 0, 0.3351]], "relaxed_in": "r²SCAN", "starting_structure": "a calculated one from the Open Quantum Materials Database", "slab": {"atoms": 36, "thickness_A": 18.9, "surface_cell": {"a": 3.88, "b": 6.87, "gamma": 90.0}}}, "ground_state": {"method": "r²SCAN", "program": "dft", "energy_above_hull_meV_per_atom": 110, "magnetic_order": "none"}, "notes_on_the_results": {"notes": ["The face has states of its own at the Fermi level. Moments or a larger reconstruction could open a gap and lower the energy.", "In the slab's middle the Fermi level lies 0.1 eV above the crystal's gap. In a thick crystal, charge would pass between the face and the inside and bend the bands, so the ionisation energy and the affinity may be too high by about as much.", "HSE06 was run on a mesh that is coarse for a slab with no gap, so its band edges are less sure.", "The remaining notes are on the crystal's structure and ground state.", "Another structure of this formula, one from the Materials Project in space group C2/c, lies 30 meV per atom below the crystal.", "In r²SCAN, a gap as narrow as this crystal's is often half the real one, or less."]}, "run_times": {"this_property": ["The learned potential PET-OMat, first guess at the structure, which DFT may not use (12 atoms): 12 s on 4 vCPUs (AMD EPYC).", "The learned potential PET-OMat, screening and relaxations of candidate slabs, 3 runs (at most 128 atoms): from 57 s (1 face) to 8.6 min (15 faces) on 16 vCPUs (AMD EPYC), summing to 11 min.", "r²SCAN relaxation in a fixed cell, 8 runs (cell with vacuum): from 21 s (24 atoms, 36 k-points, 7 steps) to 2.3 min (108 atoms, 8 k-points, 9 steps) on 16 vCPUs, summing to 7.7 min.", "r²SCAN single point, 6 runs: from 17 s (24 atoms, 18 k-points, cell with vacuum) to 2.6 min (12 atoms, 1,232 k-points) on 4 vCPUs, summing to 7.4 min.", "r²SCAN single point, 5 runs: from 20 s (12 atoms, 1,232 k-points) to 97 s (36 atoms, 112 k-points, cell with vacuum) on 16 vCPUs, summing to 3.5 min.", "r²SCAN single point (108 atoms, 15 k-points, cell with vacuum): 4 s on one H100 GPU.", "HSE06 single point with band energies (12 atoms, 108 k-points, bands at 2 k-points): 61 s on 16 vCPUs (Intel Xeon).", "r²SCAN single point with band energies, 2 runs (12 atoms, bands at 1 k-point): 7 s (108 k-points) and 28 s (135 k-points) on 4 vCPUs (AMD EPYC).", "r²SCAN single point with band energies (108 atoms, 15 k-points, bands at 17 k-points, cell with vacuum): 2.8 min on 16 vCPUs (Intel Xeon).", "HSE06 single point, 3 runs (cell with vacuum): from 65 s (24 atoms, 18 k-points) to 4.1 min (72 atoms, 6 k-points) on 16 vCPUs (Intel Xeon), summing to 6.5 min.", "Together these used 9.1 vCPU-hours and 4 s of an H100.", "These runs were for 3 cuts of its faces together."]}}